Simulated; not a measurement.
{"formula": "AmZnSbO", "space_group": "P4/nmm", "property": "band gap", "method": {"name": "HSE06, without phonons or spin–orbit coupling", "program": "dft", "known_error": "In our tests HSE06 left no gap in two magnets that are measured to have one of about 1 eV or more."}, "notes": ["The calculation keeps the crystal's symmetry, so it could miss a gap that needs orbitals or charges to order, or atoms to pair.", "The remaining notes are on the crystal's structure and ground state.", "Nearly all the compounds of Am from which the hull is built are copies of like elements' compounds, so a missing competing phase is likelier than usual.", "A partly filled 5f shell has several states in r²SCAN, and a calculation can end in one that is up to 0.1 eV per atom above the lowest, with another gap and another ranking of the magnetic orders. In our tests, r²SCAN's volumes for metals with moments on americium ran from 4 to 15% too large. In our tests against measurement, r²SCAN bound trivalent americium too weakly, by about 0.8 eV for each Am atom, and tetravalent by 0.4. So it can make americium divalent where it really isn't.", "The ground state's moments on americium are the spins alone, without the orbital moments that spin–orbit coupling brings. In trivalent americium, the usual kind, the orbital moment cancels the spin, so americium may really have no moment.", "DFT can miss strong correlation in the 5f bands of americium, so the real states at the Fermi level may be quite different.", "r²SCAN can give a metal moments that are too large, or that the real one lacks, and can choose the wrong order."], "caution": "The crystal's structure or ground state is in some doubt; see the notes after the results.", "structure": {"origin_choice": 2, "cell": {"a": 4.092, "c": 9.951}, "sites": [["Am", "2c", 0.25, 0.25, 0.3857], ["Zn", "2a", 0.75, 0.25, 0], ["Sb", "2c", 0.25, 0.25, 0.8219], ["O", "2b", 0.75, 0.25, 0.5]], "relaxed_in": "r²SCAN", "starting_structure": "a guess, made by putting other elements into another crystal's structure, with its cell estimated from like compounds, by learned potentials and a fit to DFT's volumes"}, "values": {"band_gap_eV": 0.0}, "ground_state": {"method": "r²SCAN", "program": "dft", "energy_above_hull_meV_per_atom": 0, "band_gap_eV": 0.0, "band_gap_with_spin_orbit_eV": 0.0, "magnetic_order": "ferromagnetic"}, "notes_on_the_results": {"notes": ["It isn't counted as a half-metal in HSE06: the minority spin has a gap of 1.01 eV, but the Fermi level lies at or beyond its lower edge.", "The remaining notes are on the crystal's structure and ground state.", "Spin–orbit coupling takes the ground state's density of states at the Fermi level from 0.60 to 0.85 per eV per atom. So large a change may come from a sharp peak, and is then unreliable."]}, "run_times": {"this_property": ["HSE06 single point with band energies, 2 runs (8 atoms, 147 k-points, bands at 10 k-points, spin-polarised): 6.7 to 14 min each on 16 vCPUs (Intel Xeon).", "PBEsol+U single point, 3 runs (8 atoms, 16 k-points, spin-polarised): 4 to 8 s each on 4 vCPUs, summing to 17 s.", "PBEsol+U search for the lowest filling of the orbitals (8 atoms, 16 k-points, spin-polarised, light settings): 19 s on 4 vCPUs (AMD EPYC).", "Together these used 5.5 vCPU-hours."]}}